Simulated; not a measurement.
{"formula": "C3H10I3NO3Pb", "space_group": "C2", "property": "orbital make-up of the electronic states", "method": {"name": "r²SCAN+rVV10, with Löwdin's projections of the states", "program": "our DFT code", "known_error": "In our tests on 61 crystals, our DFT code and VASP agreed within 0.05 eV on a centre and 1 point on a share nine times in ten, but another choice of orbitals often changes a share by 10 to 60% of itself, and typically moves a centre by 0.1 eV, or by 0.3 for an early metal's d and 0.7 for a metal's p."}, "notes": ["Our DFT code projects the states on free atoms' orbitals, made orthogonal by Löwdin's method, and our own script averages over energy, so counts and shares are approximate.", "A shell's centre is the mean energy of the middle 80% of its filled states, over all its element's atoms, and its marks are the means around their 10% and 90% points. Its count includes its share of the bonds, so a formally empty shell has one too.", "Energies are from the valence-band top, and states are counted down to −12 eV, or −17 for Pb 6s. A shell may have gaps between its marks, so its centre is a mean and needn't be a level. Weight in a distant band can pull a mark far out, and the centre too.", "The shares of the highest filled and the lowest empty state are means over any states that are degenerate with them. Those within 0.3 eV can differ, since a flatter band nearby can outweigh that state.", "The rest of the states lies in shells that aren't named, such as most elements' outer s, or in no orbital, as between the atoms.", "These states are calculated without spin–orbit coupling, which would split I 5p and Pb 6p.", "The remaining notes are on the crystal's structure and ground state.", "The gap in r²SCAN+rVV10 is typically 20 to 30% too narrow, by our tests.", "With spin–orbit coupling a gap in r²SCAN+rVV10 is usually too narrow, so it needn't be nearer the real one than the gap without."], "caution": "Some of these results are doubtful; see the notes after them.", "structure": {"cell": {"a": 22.122, "b": 6.464, "c": 8.934, "beta": 93.22}, "sites": [["N", "4c", 0.1609, -0.0053, 0.0707], ["H", "4c", 0.1063, 0.9527, 0.7261], ["H", "4c", 0.1235, 0.905, 0.086], ["H", "4c", 0.14, 0.1467, 0.6778], ["H", "4c", 0.147, 0.1217, 0.0086], ["H", "4c", 0.1551, 0.134, 0.2813], ["H", "4c", 0.1781, 0.7607, 0.3227], ["H", "4c", 0.1909, 0.9101, 0.0088], ["H", "4c", 0.2017, 0.8848, 0.7072], ["H", "4c", 0.2361, 0.9154, 0.4092], ["H", "4c", 0.2519, 0.2904, 0.7636], ["Pb", "4c", 0.0048, 0.4667, 0.2578], ["C", "4c", 0.1896, 0.0576, 0.2178], ["C", "4c", 0.2147, 0.8686, 0.3018], ["C", "4c", 0.239, 0.212, 0.1889], ["O", "4c", 0.1454, 0.0215, 0.7381], ["O", "4c", 0.2382, 0.7957, 0.6874], ["O", "4c", 0.245, 0.7459, 0.9374], ["I", "4c", 0.0146, 0.9663, 0.2548], ["I", "4c", 0.1014, 0.4905, 1.0033], ["I", "4c", 0.1079, 0.4728, 0.5259]], "relaxed_in": "r²SCAN+rVV10", "starting_structure": "a measured one from the Crystallography Open Database"}, "values": {"filled_shells": {"N 2p": {"electrons_per_atom": 3.8, "centre_eV": -8.42, "lower_mark_eV": -10.1, "upper_mark_eV": -5.4}, "H 1s": {"electrons_per_atom": 0.5, "centre_eV": -6.78, "lower_mark_eV": -10.1, "upper_mark_eV": -3.9}, "Pb 6s": {"electrons_per_atom": 2.0, "centre_eV": -6.85, "lower_mark_eV": -8.8, "upper_mark_eV": -1.6}, "Pb 6p": {"electrons_per_atom": 1.6, "centre_eV": -3.12, "lower_mark_eV": -11.2, "upper_mark_eV": -1.5}, "C 2p": {"electrons_per_atom": 2.5, "centre_eV": -5.77, "lower_mark_eV": -8.9, "upper_mark_eV": -3.8}, "O 2p": {"electrons_per_atom": 4.7, "centre_eV": -5.04, "lower_mark_eV": -9.0, "upper_mark_eV": -2.3}, "I 5p": {"electrons_per_atom": 5.4, "centre_eV": -1.26, "lower_mark_eV": -2.5, "upper_mark_eV": -0.4}}, "shares_within_0.3_eV_of_the_valence_band_top_percent": {"I 5p": 87, "Pb 6s": 10, "Pb 6p": 1, "the rest": 1}, "shares_within_0.3_eV_of_the_conduction_band_bottom_percent": {"Pb 6p": 79, "I 5p": 7, "H 1s": 1, "the rest": 12}, "shares_of_the_highest_filled_state_percent": {"I 5p": 80, "Pb 6s": 18, "the rest": 1}, "shares_of_the_lowest_empty_state_percent": {"Pb 6p": 88, "I 5p": 1, "the rest": 11}}, "ground_state": {"method": "r²SCAN+rVV10", "program": "our DFT code", "energy_above_hull_meV_per_atom": 78, "magnetic_order": "none"}, "notes_on_the_results": {"notes": ["What a shell has below the lowest energy that is counted, as in the 2s bands of N, O and F, is left out, so its count can be short. That limit may run through a band here, so the marks and centres of N 2p, H 1s and Pb 6p may depend on it."]}, "run_times": {"this_property": ["Our DFT code, r²SCAN+rVV10 single point with density of states (42 atoms, 48 k-points, 567-point k-mesh for the density of states): 4.1 min on 16 vCPUs (AMD EPYC)."]}}